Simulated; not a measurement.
{"formula": "NiCuIn4", "space_group": "I4/mcm", "property": "relaxed structure and formation energy", "method": {"name": "r²SCAN", "program": "dft", "known_error": "On alloys and other crystals with few anions or none in our tests, it missed measured formation enthalpies by 0.05 eV per atom and volumes by 1.5% on average. Its competing phases and elements may have used any of our builds. Put on one zero, their energies agreed within 0.13 meV per atom in nine of ten, but about one magnetic run in fifty ended in another state."}, "notes": ["A learned potential took the relaxation's first steps, and DFT finished it. No distortion of lower symmetry was looked for, except any that an order of spins or orbitals brings, so the crystal may be unstable against one.", "The hull is built from a list of measured and predicted phases of these elements, in the same method. Most of those were relaxed by a learned potential and then loosely by DFT, which in a few left the potential's cell as it was.", "In our tests the cohesive energies of 22 transition metals missed by 0.4 eV per atom on average, and a compound carries its elements' errors in proportion.", "The states at the Fermi level are averaged over about 0.1 eV.", "The formation energy is relative to ferromagnetic fcc Ni, fcc Cu and tetragonal In.", "Our list of phases has no other structure of this formula, so none was compared."], "values": {"formation_energy_eV_per_atom": -0.075, "energy_above_hull_meV_per_atom": 63, "cohesive_energy_eV_per_atom": 3.1, "band_gap_eV": 0.0, "states_at_fermi_level_per_eV_per_atom": 0.36, "unenhanced_sommerfeld_coefficient_mJ_per_K2_per_mol_of_atoms": 0.85, "density_g_per_cm3": 8.33, "volume_Å3_per_atom": 19.31, "magnetic_order": "none", "dimensions_of_bonding": 3, "is_polar": false, "nearest_neighbours_Å": {"Ni–In": 2.7, "Cu–In": 2.77}, "neighbours": {"Ni": "8 In at 2.70 Å and 2 Cu at 2.92 Å", "Cu": "8 In at 2.77 Å and 2 Ni at 2.92 Å", "In": "2 Ni at 2.70 Å, 2 Cu at 2.77 Å and 7 In at 3.04 to 3.27 Å"}, "lowest_mixture_of_other_formulas": [{"formula": "CuIn2", "space_group": "Fm-3m", "share_of_atoms": 0.5, "formation_energy_eV_per_atom": -0.078, "structure_is_by_analogy": true}, {"formula": "Ni3In7", "space_group": "Im-3m", "share_of_atoms": 0.333, "formation_energy_eV_per_atom": -0.183, "structure_is_from": "the Materials Project"}, {"formula": "Ni2In3", "space_group": "P-3m1", "share_of_atoms": 0.167, "formation_energy_eV_per_atom": -0.223, "structure_is_from": "the Materials Project"}], "energy_above_that_mixture_meV_per_atom": 63}, "structure": {"cell": {"a": 6.304, "c": 11.664}, "sites": [["Ni", "4a", 0, 0, 0.25], ["Cu", "4c", 0, 0, 0], ["In", "16l", 0.1824, 0.6824, 0.1306]], "relaxed_in": "r²SCAN", "before_relaxation": {"source": "a calculated one from the Alexandria database", "space_group": "I4/mcm", "cell": {"a": 6.565, "c": 11.131}, "sites": [["Ni", "4a", 0, 0, 0.25], ["Cu", "4c", 0, 0, 0], ["In", "16l", 0.1673, 0.6673, 0.1331]]}}, "notes_on_the_results": {"notes": ["No lower state came from starting with parallel or opposed spins."]}, "run_times": {"relaxation_and_ground_state": ["The learned potential PET-OMat, first guess at the structure, which DFT may not use (12 atoms): 12 s on 4 vCPUs (Intel Xeon).", "r²SCAN single point, 8 runs (12 atoms): from 5 s (128 k-points, light settings) to 30 s (432 k-points) on 4 vCPUs, summing to 1.9 min.", "r²SCAN single point, 4 runs (24 atoms, 64 k-points, spin-polarised, light settings): 11 to 26 s each on 16 vCPUs, summing to 76 s.", "r²SCAN relaxation, 2 runs (12 atoms): 11 s (200 k-points, 8 steps) and 12 s (432 k-points, 5 steps) on 16 vCPUs.", "r²SCAN single point with band energies (12 atoms, 200 k-points, bands at 112 k-points): 19 s on 16 vCPUs (Intel Xeon).", "Together these used 40 vCPU-minutes."]}}